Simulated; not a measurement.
{"formula": "Ba4Au3In", "space_group": "Pmm2", "property": "orbital make-up of the electronic states", "method": {"name": "r²SCAN, with Löwdin's projections of the states", "program": "our DFT code", "known_error": "In our tests on 61 crystals, our DFT code and VASP agreed within 0.05 eV on a centre and 1 point on a share nine times in ten, but another choice of orbitals often changes a share by 10 to 60% of itself, and typically moves a centre by 0.1 eV, or by 0.3 for an early metal's d and 0.7 for a metal's p."}, "notes": ["Our DFT code projects the states on free atoms' orbitals, made orthogonal by Löwdin's method, and our own script averages over energy, so counts and shares are approximate.", "A shell's centre is the mean energy of the middle 80% of its filled states, over all its element's atoms, and its marks are the means around their 10% and 90% points. Its count includes its share of the bonds, so a formally empty shell has one too.", "Energies are from the Fermi level, and states are counted down to −12 eV, or −17 for Ba 5p, In 5s and In 5p. A shell may have gaps between its marks, so its centre is a mean and needn't be a level. Weight in a distant band can pull a mark far out, and the centre too.", "Densities of states are of both spins, and are converged to about 5%, except beside narrow peaks and in dips. Those at the Fermi level are averaged over about 0.1 eV, so beside a steep edge they take in its tail.", "The rest of the states lies in shells that aren't named, such as most elements' outer s, or in no orbital, as between the atoms. Most metals' empty p shells aren't projected on, so their neighbours' counts and shares take in part of that weight.", "The empty d shell of Ba is projected on for the shares, and not for the counts.", "The d shell of Ba is wide enough to take in part of the neighbours' states, so its weight at the Fermi level can be too high.", "These states are calculated without spin–orbit coupling, which would split Au 5d, Ba 5p and In 5p."], "values": {"filled_shells": {"Ba 5p": {"electrons_per_atom": 6.0, "centre_eV": -14.27, "lower_mark_eV": -14.6, "upper_mark_eV": -14.0}, "Au 5d": {"electrons_per_atom": 9.8, "centre_eV": -4.53, "lower_mark_eV": -5.2, "upper_mark_eV": -4.0}, "In 5s": {"electrons_per_atom": 1.7, "centre_eV": -5.18, "lower_mark_eV": -6.4, "upper_mark_eV": -2.5}, "In 5p": {"electrons_per_atom": 2.9, "centre_eV": -1.34, "lower_mark_eV": -6.1, "upper_mark_eV": -0.2}}, "states_at_the_fermi_level_per_eV_per_atom": 0.64, "mean_states_per_eV_per_atom_in_ranges_from_the_fermi_level": {"−1.5 to 0 eV": 0.48, "−0.3 to 0 eV": 0.74, "0 to 0.3 eV": 0.74, "0 to 1.5 eV": 1.0}, "shares_at_the_fermi_level_percent": {"Ba 5d": 60, "In 5p": 16, "Au 5d": 2, "In 5s": 1, "the rest": 22}, "states_at_the_fermi_level_per_eV_per_atom_of_its_element": {"Ba 5d": 0.76, "Au 5d": 0.035, "In 5s": 0.03, "In 5p": 0.8}}, "structure": {"cell": {"a": 4.57, "b": 5.052, "c": 12.282}, "sites": [["Ba", "1a", 0, 0, 0], ["Ba", "1b", 0, 0.5, 0.2931], ["Ba", "1c", 0.5, 0, 0.5104], ["Ba", "1d", 0.5, 0.5, 0.7717], ["Au", "1a", 0, 0, 0.7154], ["Au", "1b", 0, 0.5, 0.5678], ["Au", "1c", 0.5, 0, 0.2098], ["In", "1d", 0.5, 0.5, 0.0799]], "relaxed_in": "r²SCAN", "starting_structure": "a calculated one from the Alexandria database"}, "ground_state": {"method": "r²SCAN", "program": "our DFT code", "energy_above_hull_meV_per_atom": 43, "magnetic_order": "none"}, "notes_on_the_results": {"notes": ["Within 1.5 eV of the Fermi level the density of states, per eV and atom and averaged over about 0.1 eV, is highest (1.32) at +1.30 eV. Within 1.5 eV of the Fermi level it is lowest (0.15) at the lower end of that range."]}, "run_times": {"this_property": ["Our DFT code, r²SCAN single point with density of states, 2 runs (8 atoms, 168 k-points, 1,170-point k-mesh for the density of states): 51 s each on 16 vCPUs (AMD EPYC).", "Of these, the runs added for the analysis of the shells (methods run: r²SCAN) used 14 vCPU-minutes.", "Of these, the runs added for the analysis of the Fermi level (methods run: r²SCAN) used 14 vCPU-minutes.", "A calculation may also rest on runs that weren't added for it."]}}